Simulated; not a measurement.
{"formula": "Ce2HTe2F", "space_group": "P-6m2", "property": "electric field gradients and quadrupole couplings", "method": {"name": "r²SCAN", "program": "dft", "known_error": "In our tests on 74 crystals, none a known magnet or with a U, 83 quadrupole couplings lay typically 10% from the measured ones, but small ones can be far off, and in four salts with nearly degenerate d orbitals Fe's Mössbauer splittings were mostly 1.6 to 3 times too large."}, "notes": ["The gradients are for atoms at rest. Vzz is the tensor's principal value of largest size. A coupling is the size of eQVzz/h, for the isotope's tabulated quadrupole moment Q (Stone, IAEA, INDC(NDS)-0833, 2021). A site's number counts its element's sites in the structure's order.", "Spin–orbit coupling is left out, which can move the gradients at and beside Ce and Te. In our tests it moved some heavy elements' by next to nothing, and Bi's in Bi₂Se₃ by over half.", "Our tests had no ²H.", "The remaining notes are on the crystal's structure and ground state.", "r²SCAN leaves the 4f electron of trivalent Ce at the Fermi level, which can make an insulator a metal. A partly filled 4f shell has several states in r²SCAN, and a calculation can end in one that is up to 0.1 eV per atom above the lowest.", "The ground state's two gaps alone don't show whether spin–orbit coupling has inverted the bands.", "Beside the open 4f shell of trivalent Ce, Eu or Yb, the gap in r²SCAN usually opens at the 4f levels, and was 4 to 8 times too narrow in our tests on five oxides.", "With spin–orbit coupling a gap in r²SCAN is usually too narrow, unless the bands are inverted, so it needn't be nearer the real one than the gap without.", "r²SCAN can choose the wrong magnetic order, or give one to a crystal that really has none."], "caution": "The crystal's structure or ground state is in some doubt; see the notes after the results.", "structure": {"cell": {"a": 4.234, "c": 8.892}, "sites": [["Ce", "1a", 0, 0, 0], ["Ce", "1d", "1/3", "2/3", 0.5], ["H", "1b", 0, 0, 0.5], ["Te", "2i", "2/3", "1/3", 0.2559], ["F", "1c", "1/3", "2/3", 0]], "relaxed_in": "r²SCAN", "starting_structure": "a calculated one from the Open Quantum Materials Database"}, "values": {"sites": {"Ce1": {"Vzz_1e21_V_per_m2": null}, "Ce2": {"Vzz_1e21_V_per_m2": null}, "H": {"Vzz_1e21_V_per_m2": -0.3, "asymmetry": 0.01, "Vzz_axis": "along c", "isotope": "2H", "quadrupole_coupling_size_MHz": 0.021, "highest_NQR_line_MHz": 0.016}, "Te": {"Vzz_1e21_V_per_m2": 8.0, "asymmetry": 0.0}, "F": {"Vzz_1e21_V_per_m2": -5.66, "asymmetry": 0.0}}}, "ground_state": {"method": "r²SCAN", "program": "dft", "energy_above_hull_meV_per_atom": 14, "magnetic_order": "ferromagnetic", "kind_of_order_is_decided_in_this_method": false}, "notes_on_the_results": {"notes": ["In 10²¹ V/m², Vzz comes out as +7.94 (asymmetry 0.02) at Ce1 and +6.28 (asymmetry 0.02) at Ce2. That isn't given as a value, since the f shell may be partly filled, and this calculation can't be relied on for which of its orbitals are filled.", "The gradients are those of the magnetic state, whose order, uneven filling of the orbitals or slight distortion can give a site a gradient or an asymmetry that the structure's symmetry forbids. Where it makes a site's atoms differ, the largest is given. Vzz runs from +7.56 to +8.00 at Te. An NQR line leaves out the hyperfine field of that order, which would split it.", "The remaining notes are on the crystal's structure and ground state.", "The magnetic order is undecided, since an order that lay near or below parallel spins in rougher runs has no final run on this structure.", "A distortion to a lower symmetry shifts atoms by up to 0.02 Å, which is averaged out in the structure that is given."]}, "run_times": {"this_property": ["r²SCAN single point with electric field gradients, 2 runs (12 atoms, 432 k-points, spin-polarised): 4.1 to 6.8 min each on 16 vCPUs (AMD EPYC)."]}}